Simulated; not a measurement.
{"formula": "C22H14", "space_group": "P2_1", "property": "point defect", "of": {"defect": "B on C's site", "site": ["C", "2a", 0.1796, 0.656, 0.2345]}, "method": {"name": "HSE06 supercell at one k-point, with the atoms held where r²SCAN+rVV10 left them after a search in PBEsol, and corrected for its size", "program": "VASP 6.6.1, with our DFT code for the band gap and the permittivities, and pydefect 0.10.1 for the correction"}, "notes": ["Only the nearest neighbours are listed, so longer bonds may be left out.", "The remaining notes are on the crystal's structure and ground state.", "In a crystal of molecules, the gap in r²SCAN+rVV10 was typically 35 to 45% narrower than by G₀W₀ in our tests."], "caution": "Some of these results are doubtful; see the notes after them.", "values": {"host_band_gap_eV": 2.96, "stable_charges": [0, -1], "transition_levels": [{"charges": "0/-1", "above_valence_band_eV": 1.13, "below_conduction_band_eV": 1.83}]}, "structure": {"cell": {"a": 8.33, "b": 5.948, "c": 13.329, "beta": 89.36}, "sites": [["C", "2a", -0.0002, 0.0104, 0.1569], ["C", "2a", 0.0381, 1.0091, 0.2573], ["C", "2a", 0.0534, 0.8377, 0.0931], ["C", "2a", 0.1269, 1, 0.4712], ["C", "2a", 0.1291, 0.8336, 0.2991], ["C", "2a", 0.1419, 0.6631, 0.1317], ["C", "2a", 0.1702, 0.9957, 0.5698], ["C", "2a", 0.1718, 0.8265, 0.4039], ["C", "2a", 0.1796, 0.656, 0.2345], ["C", "2a", 0.2604, 0.6423, 0.4414], ["C", "2a", 0.2614, 0.817, 0.6099], ["C", "2a", 0.2682, 0.4741, 0.275], ["C", "2a", 0.2682, 0.9846, 0.783], ["C", "2a", 0.3064, 0.467, 0.374], ["C", "2a", 0.3051, 0.6372, 0.5454], ["C", "2a", 0.3082, 0.8129, 0.7141], ["C", "2a", 0.3156, 0.9729, 0.8818], ["C", "2a", 0.3959, 0.4555, 0.585], ["C", "2a", 0.3982, 0.6267, 0.7498], ["C", "2a", 0.4047, 0.7885, 0.9163], ["C", "2a", 0.4408, 0.4507, 0.6827], ["C", "2a", 0.4451, 0.6184, 0.8509], ["H", "2a", -0.0033, 0.1464, 0.3039], ["H", "2a", 0.025, 0.8423, 0.014], ["H", "2a", 0.0728, 0.6465, 0.8721], ["H", "2a", 0.0577, 0.1419, 0.4449], ["H", "2a", 0.1334, 0.1338, 0.6176], ["H", "2a", 0.1845, 0.5275, 0.0838], ["H", "2a", 0.199, 0.129, 0.7595], ["H", "2a", 0.2818, 0.1067, 0.9332], ["H", "2a", 0.3059, 0.3397, 0.2252], ["H", "2a", 0.3739, 0.3242, 0.4008], ["H", "2a", 0.4307, 0.3171, 0.5371], ["H", "2a", 0.4403, 0.7789, 0.9942], ["H", "2a", 0.4847, 0.975, 0.1249], ["H", "2a", 0.4904, 0.8101, 0.2889]], "relaxed_in": "r²SCAN+rVV10", "starting_structure": "a measured one from the Crystallography Open Database"}, "ground_state": {"method": "r²SCAN+rVV10", "program": "our DFT code", "energy_above_hull_meV_per_atom": 135, "magnetic_order": "none"}, "notes_on_the_results": {"notes": ["Charges from +1 to −1 were calculated, in a supercell of 144 atoms whose images lie 10.2 Å apart. There, at one mean-value k-point, away from Γ, VASP relaxed eleven defect structures with PBEsol, and then, with r²SCAN+rVV10, the best at each charge that the defect held. A relaxation stops, often at its first step in the second functional, once it is predicted to gain under 4 meV more in the first or 8 meV in the second, and that gain is counted. One that runs out of steps may have up to 50 meV left. The size correction (after Kumagai and Oba) uses a static permittivity of 2.8 to 4.9 by axis. Of three sites it is on the one that is lowest at a charge of −1, by 0.01 and 0.09 eV in PBEsol. Its other charges were started only there, and on another site its levels may differ. Of the 22 sites that C has, only three were calculated.", "VASP then ran HSE06 on two of the defect's structures and on the perfect cell, with the atoms held. Those are the states that were stable in r²SCAN or might become so, and the hybrid hasn't tested any other charge. The valence-band top is the perfect cell's highest level, moved by r²SCAN's step from its k-point to the true top, and the gap of 3.0 eV is HSE06's by our DFT code.", "As the Fermi level rises through the gap, the defect's charge goes from 0 to −1. (0/−1) lies 1.13 eV above the valence-band top and 1.83 eV below the conduction-band bottom. No positive state was found to be stable in the gap.", "Counting from the valence-band top, the study from r²SCAN+rVV10's energies, in the same gap, has (0/−1) at 1.13 eV.", "At a charge of −1, it has 3 C at 1.52 Å, where C had 3 C at 1.42 Å. At a charge of 0, with one unpaired electron and 57% of the atoms' spin on four C, it has 3 C at 1.51 to 1.56 Å, where C had 3 C at 1.42 Å.", "HSE06 often makes so wide a gap too narrow, by a few tenths of an eV or, in the widest, by over 2 eV, so levels may lie further from one edge or both than is given, and one just inside the true gap may be missed."], "on_the_method": {"known_error": "Only two deep acceptors' levels were checked, which were 0.06 and 0.13 eV deeper than measured."}}, "run_times": {"this_property": ["Our DFT code, r²SCAN single point, 2 runs (72 atoms): 16 s (18 k-points) and 21 s (60 k-points) on 16 vCPUs.", "Our DFT code, r²SCAN single point with band energies, 4 runs (72 atoms): from 16 s (32 k-points, bands at 4 k-points) to 39 s (18 k-points, bands at 23 k-points) on 16 vCPUs, summing to 1.8 min.", "Our DFT code, HSE06 single point with band energies (72 atoms, 18 k-points, bands at 1 k-point): 5.2 min on 32 vCPUs (Intel Xeon).", "Our DFT code, r²SCAN DFPT Γ-point phonons, permittivity and Born charges with their ground state (72 atoms, 24 k-points, further k-points of its own for the field's response): 4.0 min on 16 vCPUs (AMD EPYC).", "pydefect, finite-size charge corrections, 13 runs: 2 to 3 s each on 4 vCPUs (AMD EPYC), summing to 35 s.", "Its runs, timed or not, include those on the perfect crystal, and the semilocal search for the defect's structures."]}}